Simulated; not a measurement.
{"formula": "RbAgZrSe3", "space_group": "P2_1/m", "property": "Bader charges", "method": {"name": "r²SCAN+rVV10, with Bader's analysis of the density", "program": "our DFT code", "known_error": "In our tests on over 100 crystals, our DFT code's and VASP's mean charges of an element differed by 0.01 e in the median, and by about 0.3 e at most, in perchlorates, where our DFT code's match a calculation with all the electrons."}, "notes": ["Sites are numbered by element in the order of the structure's list, and are given only where an element's atoms differ by 0.05 e or more.", "A Bader charge is not an oxidation state: in a salt it's usually smaller, and in an alloy it also counts how the atoms share the space.", "Our own script averages the atoms' charges, and gives any maximum of the density on a bond between two like atoms of a non-metal or metalloid to those atoms.", "The remaining notes are on the crystal's structure and ground state.", "r²SCAN+rVV10 puts Cu's and Ag's filled d levels too high, so such a compound's gap is typically 0.6 to 1.1 eV too narrow, and can close."], "values": {"mean_charges_e": {"Rb": 0.81, "Ag": 0.17, "Zr": 2.04, "Se": -1.01}, "charges_of_unlike_sites_e": {"Se1": -1.02, "Se2": -1.14, "Se3": -0.86}, "mean_basin_volumes_Å3": {"Rb": 27.6, "Ag": 19.6, "Zr": 13.5, "Se": 33.4}}, "structure": {"cell": {"a": 8.643, "b": 3.993, "c": 9.975, "beta": 110.81}, "sites": [["Rb", "2e", 0.2419, 0.25, 0.2737], ["Ag", "2e", 0.0736, 0.25, 0.6037], ["Zr", "2e", 0.6895, 0.25, 0.1585], ["Se", "2e", 0.112, 0.25, 0.8747], ["Se", "2e", 0.5367, 0.25, 0.8646], ["Se", "2e", 0.7386, 0.25, 0.4354]], "relaxed_in": "r²SCAN+rVV10", "starting_structure": "a calculated one, made by putting other elements into a structure from the Materials Project or the Crystallography Open Database and relaxing it with the learned potential PET-OMat"}, "ground_state": {"method": "r²SCAN+rVV10", "program": "our DFT code", "energy_above_hull_meV_per_atom": 0, "magnetic_order": "none"}, "run_times": {"this_property": ["Our DFT code, r²SCAN+rVV10 single point with Bader charges (12 atoms, 120 k-points): 18 s on 16 vCPUs (Intel Xeon)."]}}